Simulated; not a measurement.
{"formula": "Ag5Bi2F12", "space_group": "C2/m", "property": "dielectric response", "method": {"name": "r²SCAN finite displacements for the vibrations and the Born charges, by forces and Berry phases, and HSE06 perturbation theory for the electronic permittivity, at 0 K, in its magnetic order", "program": "dft", "known_error": "In our tests of this method on magnetic insulators in which HSE06 gave a value, most of them with a U, the electronic permittivity was typically 5% from the measured one (12 crystals, whose mean errors reached 10%), and the static one typically 7% (15, many measured at room temperature, whose mean errors reached 21%), but no tested crystal had a moment on a 4d or 5d metal."}, "notes": ["Perturbation theory here doesn't take r²SCAN with spin, so the electronic permittivity is HSE06's, on the same structure.", "The indices and the reflectance, at normal incidence, hold well below the gap and above the vibrations, and the polarisability is by Clausius and Mossotti's relation. A single permittivity is a mean over directions, and the single index and the reflectance follow from the mean electronic permittivity. The principal indices are listed lowest first, and the birefringence is their spread.", "Tensors have x along a and y in the plane of a and b, and a Born tensor is that of the atom at its site's listed position, with a row for each direction of the field. An element's sites are numbered in the structure's order.", "The listed frequencies are harmonic, at Γ and transverse, with each degenerate set given once, and a negative one is imaginary. Stability away from Γ wasn't calculated.", "The values leave out spin–orbit coupling.", "The remaining notes are on the crystal's structure and ground state.", "r²SCAN can choose the wrong magnetic order, or give one to a crystal that really has none."], "caution": "Some of these results are doubtful; see the notes after them.", "structure": {"cell": {"a": 7.981, "b": 7.58, "c": 9.079, "beta": 95.97}, "sites": [["Ag", "2a", 0, 0, 0], ["Ag", "4i", 0.3126, 0, 0.1668], ["Ag", "4i", 0.3135, 0, 0.8475], ["Bi", "4h", 0, 0.2416, 0.5], ["F", "4i", -0.0847, 0, 0.3635], ["F", "4i", 0.4566, 0, 0.6419], ["F", "8j", 0.1052, 0.2209, -0.1067], ["F", "8j", 0.2692, 0.3125, 0.6388]], "relaxed_in": "r²SCAN", "starting_structure": "a calculated one from the Alexandria database"}, "values": {"static_permittivity": null, "electronic_permittivity": 4.24, "ionic_permittivity": null, "refractive_index": 2.06, "principal_refractive_indices": [1.802, 2.022, 2.321], "birefringence": 0.519, "reflectance_below_the_gap": 0.12, "electronic_polarisability_Å3_per_formula_unit": 33.9, "static_permittivity_tensor": null, "electronic_permittivity_tensor": [[3.87, 0, -0.37], [0, 5.39, 0], [-0.37, 0, 3.46]], "born_charges_e": [{"site": "Ag1", "mean": 2.12, "tensor": [[1.7, 0, -0.72], [0, 3.38, 0], [-0.66, 0, 1.27]]}, {"site": "Ag2", "mean": 1.06, "tensor": [[1.0, 0, -0.39], [0, 0.1, 0], [-0.06, 0, 2.08]]}, {"site": "Ag3", "mean": 1.35, "tensor": [[1.39, 0, 0.04], [0, 1.26, 0], [0, 0, 1.4]]}, {"site": "Bi", "mean": 4.83, "tensor": [[5.12, 0, -0.63], [0, 5.09, 0], [-0.15, 0, 4.28]]}, {"site": "F1", "mean": -1.49, "tensor": [[-0.76, 0, -0.28], [0, -2.28, 0], [-0.45, 0, -1.42]]}, {"site": "F2", "mean": -1.59, "tensor": [[-0.76, 0, 0.47], [0, -2.06, 0], [0.2, 0, -1.95]]}, {"site": "F3", "mean": -0.98, "tensor": [[-1.05, 0.09, 0.09], [-0.34, -1.15, 0.54], [0.1, -0.02, -0.74]]}, {"site": "F4", "mean": -1.63, "tensor": [[-2.37, 0.23, 0.49], [-0.07, -0.75, -0.16], [0.3, -0.47, -1.77]]}], "infrared_active_frequencies_cm-1": [15, 21, 40, 67, 74, 83, 84, 101, 103, 129, 131, 138, 146, 163, 164, 184, 200, 217, 221, 234, 265, 283, 302, 332, 367, 378, 423], "permittivity_that_each_adds": null, "other_optical_frequencies_cm-1": [-25, 54, 55, 78, 86, 99, 107, 112, 113, 122, 135, 156, 158, 165, 169, 178, 212, 219, 224, 232, 267, 282, 296, 302, 332, 355, 407], "highest_polar_longitudinal_frequency_cm-1": 432}, "ground_state": {"method": "r²SCAN", "program": "dft", "energy_above_hull_meV_per_atom": 78, "magnetic_order": "ferromagnetic", "kind_of_order_is_decided_in_this_method": false}, "notes_on_the_results": {"notes": ["Those differ slightly, which adds to the error of any difference between the runs, and can by itself fail a check.", "The static permittivity is too unsure to count as a result. A vibration at Γ is imaginary, at 25i cm⁻¹, so in r²SCAN the crystal would distort, unless zero-point motion or heat holds it. The ions' response holds only at a minimum. Moving the atoms along the vibration at 25i cm⁻¹ would lower the space group to P-1. As calculated, the static permittivity would be 30.9 along b, and from 32.8 to 193 in the plane of a and c, with a mean of 85.6.", "The lowest optical vibration's kinetic energy is 87% Ag and 13% F, and the highest one's 99% F.", "By site, the lowest vibration's kinetic energy is 80% Ag3 and 11% F3.", "Where the gap without exact exchange is narrow or closed, as it is here, HSE06's electronic permittivity can be far off.", "The structure's symmetry forbids piezoelectricity.", "For comparison, the crystal was relaxed again and calculated wholly in PBEsol, with a U of 5 eV on Ag. Its volume there is 4.6% larger. Its gap on the k-mesh is then 0.64 eV. That gives a mean electronic permittivity of 4.11 and no firm static one, with the lowest vibration at 25i cm⁻¹. That relaxation, and any run in PBEsol with phonons or Berry phases, count in this record's times, but not in its values.", "The remaining notes are on the crystal's structure and ground state.", "The crystal's relaxation moved far from the starting structure.", "The magnetic order is undecided, since the lowest states are too close to rank with confidence.", "The gap depends on the order: in r²SCAN and on the same k-points, another state, with opposed spins and no net moment, has a gap that is 0.06 eV wider.", "Without a U, the gap in r²SCAN of a compound with moments on an open d shell can be several times too narrow."]}, "run_times": {"this_property": ["r²SCAN finite-difference Γ-point phonons with their ground state (19 atoms, 147 k-points, spin-polarised): 33 min on 16 vCPUs (Intel Xeon).", "r²SCAN single point with Berry-phase polarisation, 35 runs (19 atoms, 196 k-points, spin-polarised): 25 to 93 s each on 16 vCPUs (Intel Xeon), summing to 39 min.", "HSE06 single point (19 atoms, 30 k-points, spin-polarised): 40 s on 16 vCPUs (Intel Xeon).", "HSE06 DFPT permittivity and Born charges with their ground state (19 atoms, 30 k-points, further k-points of its own for the field's response, spin-polarised): 20 min on 32 vCPUs (Intel Xeon).", "r²SCAN finite-difference Γ-point phonons with their ground state (19 atoms, 605 k-points, spin-polarised): 51 min on 16 vCPUs (AMD EPYC).", "PBEsol+U single point, 4 runs (19 atoms, spin-polarised): from 8 s (18 k-points, light settings) to 16 s (30 k-points) on 4 vCPUs (AMD EPYC), summing to 46 s.", "PBEsol+U single point, 2 runs (19 atoms, spin-polarised): 22 s (147 k-points) and 27 s (144 k-points) on 16 vCPUs (Intel Xeon).", "PBEsol+U search for the lowest filling of the orbitals, 2 runs (19 atoms, spin-polarised, light settings): 11 s (8 k-points) and 14 s (12 k-points) on 4 vCPUs (AMD EPYC).", "PBEsol+U relaxation (19 atoms, 72 k-points, spin-polarised, 8 steps): 27 s on 16 vCPUs (AMD EPYC).", "PBEsol+U single point with band energies, 3 runs (19 atoms, 147 k-points, spin-polarised): from 15 s (bands at 27 k-points) to 30 s (bands at 144 k-points) on 16 vCPUs (AMD EPYC), summing to 60 s.", "PBEsol+U DFPT Γ-point phonons, permittivity and Born charges with their ground state (19 atoms, 147 k-points, further k-points of its own for the field's response, spin-polarised): 9.8 min on 16 vCPUs (Intel Xeon).", "Together these used 47 vCPU-hours."]}}